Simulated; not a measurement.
{"material": "amorphous SiO₂/largely crystalline HfO₂ with an oxide layer of 50% La and 50% Ta", "family": "dipole layers between amorphous silica and largely crystalline hafnia", "design": {"dopant": "La", "codopant": "Ta", "share": 50}, "added_cations_1e14_per_cm2": {"La": 3.63, "Ta": 3.63}, "method": "Learned potentials made this structure. NEP89 quenched the two films, and PET-MAD relaxed them, and then, with every mass set to 25 u, melted the middle of the stack at 5000 K, held it at 3200 K for 4.5 ps, cooled it to 1400 K in 9 ps and then to 100 K, and relaxed it. r²SCAN at 500 eV (PAW, Γ point, dipole correction) then relaxed it for up to 12 steps, towards 0.12 eV/Å. Atoms tagged 0 stayed where the potentials put them, and those tagged 2 moved as one body. The undoped stacks' and crystalline oxides' values were calculated beforehand in the DFT code, with the same PAW files. A threshold shift is the vacuum step of a blank, which is the same stack with a layer of HfO₂, less this stack's.", "check_against_measurements": "This method missed its check: for six elements, differences between mean shifts were 0.32 V off, where 0.25 was allowed and predicting no change gives 0.44. That supports a large change's direction, and not its size. The other quantities are unchecked.", "limits": "There is no silicon channel, gate metal or fixed charge, and the layer was put at the interface by hand. The potentials have no explicit long-range electrostatics. PET-MAD's energies favour large dipoles more than r²SCAN's do, so it probably exaggerates differences between layers. The slab's free faces can set its gap. The melt's height is fixed by an assumed volume for each oxide, which the added thickness mostly repeats.", "note": "This is one small glass. Its step scatters from glass to glass by 0.6 to 1.2 V, depending on the layer, so only the mean of many is a prediction. A state's shares are as the DFT code divides it among the atoms, and another division would give other shares.", "zero_of_the_shifts": "The blank only adds HfO₂ to HfO₂, which should shift nothing, yet its vacuum step lies 0.26 ± 0.05 V from that of the stack with no layer, for an unknown cause. So the zero of these shifts is unsure by about that much, and those from the blank were mostly more negative than the measured ones.", "threshold_shift_of_all_cells_V": {"mean": -0.384, "standard_error": 0.066, "cells": 128, "mean_from_the_stack_with_no_layer": -0.119}, "r2SCAN": {"vacuum_step_hafnia_less_silica_eV": -0.319, "slab_gap_eV": 3.603, "highest_filled_state_shares": {"Si": 0.08, "O": 0.92, "Hf": 0.0, "Ta": 0.0, "La": 0.0}, "lowest_empty_state_shares": {"Si": 0.01, "O": 0.34, "Hf": 0.02, "Ta": 0.59, "La": 0.04}, "threshold_shift_V": -1.46, "largest_force_left_eV_per_angstrom": 0.072, "dopants": {"La": {"effective_coordination_number": 4.86, "oxygen_bond_angstrom": 2.393, "share_of_its_oxygens_on_Si": 0.24, "share_of_its_oxygens_on_Hf": 0.67}, "Ta": {"effective_coordination_number": 5.27, "oxygen_bond_angstrom": 1.95, "share_of_its_oxygens_on_Si": 0.21, "share_of_its_oxygens_on_Hf": 0.58}}, "Si_O_Si_bridges": 42, "oxygens_on_one_Si": 10, "O_O_bonds": 0}, "structure_from_the_learned_potentials": {"cell_angstrom": [10.5, 10.5, 30.0], "elements": "Si O O Si O O O O O O O O O O Si O O O O Si O Si O Si O O O Si O O Si O Si Si O O O O O Si O O Si Si Si Si Si O O O O O O Si Si O O O Si Si Si Si O O O O O O Si Si O O O O O Hf O O Hf Hf O O O Hf Hf O Hf O Hf O O Hf O O O O O O O O O O Hf Hf O Hf O Hf Hf Hf O O Hf O O O O O O O O Hf O O O O O O Hf O O Hf O Hf Hf O Hf O Hf Hf Hf O O O Ta O O O La Ta O O O O O Ta La O La O O O O O Ta O La O", "tags": "011000001100101101111111010100100110011011101011111001101100001100000110122221121212221222111222221221211121111121112211121121211222111122212122111111111111111111111111", "positions_angstrom": [[5.218, 5.362, 8.157], [0.677, 6.278, 11.647], [7.552, 7.385, 7.936], [4.324, 3.213, 6.268], [1.137, 1.319, 6.084], [6.629, 0.207, 6.286], [0.399, 10.289, 8.238], [4.559, 6.758, 7.598], [2.829, 3.518, 10.348], [0.975, 1.205, 13.0], [2.836, 3.386, 5.626], [2.194, 7.564, 6.814], [0.936, 8.31, 10.084], [7.838, 1.337, 8.404], [1.478, 3.182, 9.523], [9.092, 6.248, 9.954], [4.456, 1.588, 6.397], [8.945, 8.958, 9.706], [6.197, 4.163, 11.872], [7.141, 1.23, 14.289], [5.381, 5.429, 9.736], [3.244, 9.321, 10.319], [2.209, 10.443, 10.852], [4.508, 8.098, 12.094], [0.028, 6.51, 5.666], [5.998, 3.599, 18.914], [10.154, 7.907, 7.819], [1.314, 7.767, 11.593], [5.563, 3.87, 5.392], [4.366, 4.037, 7.691], [10.155, 5.315, 10.716], [4.326, 9.26, 6.446], [7.028, 4.199, 6.094], [8.716, 6.519, 8.386], [9.907, 0.066, 11.297], [3.38, 8.829, 8.81], [7.637, 2.713, 6.302], [5.677, 6.954, 11.838], [4.678, 9.414, 11.11], [1.472, 2.885, 6.363], [3.84, 5.267, 11.934], [8.113, 8.837, 12.312], [5.332, 5.429, 11.328], [0.607, 7.782, 6.496], [3.011, 3.867, 11.925], [0.201, 0.11, 6.617], [8.504, 9.732, 11.071], [5.791, 2.087, 10.271], [6.333, 1.604, 12.892], [4.106, 2.714, 12.431], [4.317, 8.308, 13.626], [1.792, 2.91, 7.954], [9.182, 0.542, 6.305], [5.67, 2.59, 11.824], [6.496, 0.882, 9.371], [9.522, 5.233, 7.715], [7.2, 0.042, 10.544], [0.779, 1.991, 10.356], [10.381, 8.952, 9.051], [7.81, 1.194, 6.802], [5.103, 0.162, 6.838], [3.623, 8.076, 7.385], [0.543, 4.492, 9.672], [6.788, 10.218, 14.827], [5.194, 0.178, 8.446], [0.514, 9.245, 5.782], [6.644, 5.122, 7.389], [0.252, 3.848, 5.89], [9.777, 5.136, 6.128], [0.845, 0.775, 11.429], [9.561, 4.47, 11.93], [8.309, 4.967, 5.406], [0.239, 1.46, 20.766], [5.497, 8.452, 22.783], [5.498, 5.734, 22.599], [2.0, 6.988, 24.18], [1.999, 5.734, 22.599], [10.163, 3.474, 14.633], [9.105, 6.163, 20.535], [5.495, 1.732, 24.172], [7.177, 9.986, 20.852], [3.745, 0.44, 24.537], [3.707, 9.947, 20.973], [7.246, 9.57, 23.069], [0.247, 4.325, 23.086], [1.994, 3.208, 22.79], [5.383, 0.032, 20.015], [7.243, 2.88, 24.606], [8.994, 1.733, 24.175], [8.996, 3.211, 22.794], [8.528, 4.501, 19.814], [1.448, 3.531, 17.3], [2.054, 10.323, 18.934], [7.246, 8.134, 24.603], [1.99, 0.484, 22.586], [9.001, 5.739, 22.605], [8.993, 0.486, 22.586], [1.999, 8.455, 22.782], [0.182, 9.365, 20.955], [0.244, 2.879, 24.608], [5.495, 0.482, 22.585], [3.599, 4.481, 20.963], [3.746, 4.322, 23.079], [2.271, 0.978, 20.469], [1.031, 6.284, 14.547], [9.067, 0.16, 20.448], [3.748, 8.136, 24.601], [2.026, 5.677, 20.46], [4.133, 3.601, 19.14], [10.058, 6.572, 16.11], [4.115, 1.756, 20.031], [0.322, 6.784, 19.76], [5.497, 6.986, 24.182], [0.791, 5.313, 16.993], [5.926, 0.753, 18.149], [3.549, 3.208, 17.163], [7.243, 0.438, 24.542], [3.75, 5.691, 24.554], [4.003, 10.461, 15.792], [10.056, 3.059, 17.848], [0.331, 4.593, 21.014], [3.748, 9.571, 23.065], [5.993, 7.932, 16.189], [5.471, 6.188, 18.303], [7.248, 5.691, 24.559], [2.718, 7.604, 19.925], [8.998, 8.457, 22.791], [1.77, 3.005, 19.288], [10.059, 3.076, 19.8], [5.497, 3.207, 22.787], [0.255, 5.692, 24.562], [1.993, 1.732, 24.173], [8.413, 1.823, 19.651], [5.744, 9.884, 16.643], [7.072, 7.312, 17.913], [7.903, 7.43, 19.728], [0.248, 9.573, 23.067], [0.242, 0.438, 24.542], [9.0, 6.99, 24.187], [0.938, 8.717, 19.186], [7.246, 4.325, 23.084], [0.333, 8.226, 17.208], [3.744, 2.88, 24.603], [0.252, 8.136, 24.601], [9.475, 9.734, 16.741], [1.52, 2.215, 15.72], [3.005, 7.799, 11.223], [3.069, 7.735, 16.938], [7.52, 2.778, 17.633], [3.923, 7.24, 18.437], [9.118, 8.382, 15.401], [7.727, 9.317, 17.427], [9.851, 10.001, 18.655], [1.169, 8.651, 12.858], [9.188, 1.066, 16.302], [0.034, 4.949, 13.586], [2.3, 8.681, 14.956], [2.998, 5.418, 18.678], [3.898, 2.097, 15.224], [5.129, 8.84, 18.688], [8.705, 1.346, 13.854], [6.447, 2.183, 15.428], [9.041, 5.936, 14.289], [0.535, 10.249, 15.359], [10.469, 1.473, 14.694], [8.352, 6.117, 17.058], [7.292, 7.8, 14.112], [1.762, 4.002, 12.887]]}, "structure_after_r2SCAN": {"cell_angstrom": [10.5, 10.5, 30.0], "elements": "Si O O Si O O O O O O O O O O Si O O O O Si O Si O Si O O O Si O O Si O Si Si O O O O O Si O O Si Si Si Si Si O O O O O O Si Si O O O Si Si Si Si O O O O O O Si Si O O O O O Hf O O Hf Hf O O O Hf Hf O Hf O Hf O O Hf O O O O O O O O O O Hf Hf O Hf O Hf Hf Hf O O Hf O O O O O O O O Hf O O O O O O Hf O O Hf O Hf Hf O Hf O Hf Hf Hf O O O Ta O O O La Ta O O O O O Ta La O La O O O O O Ta O La O", "tags": "011000001100101101111111010100100110011011101011111001101100001100000110122221121212221222111222221221211121111121112211121121211222111122212122111111111111111111111111", "positions_angstrom": [[5.218, 5.362, 8.157], [0.761, 6.279, 11.64], [7.545, 7.351, 7.993], [4.324, 3.213, 6.268], [1.137, 1.319, 6.084], [6.629, 0.207, 6.286], [0.399, 10.289, 8.238], [4.559, 6.758, 7.598], [2.941, 3.467, 10.3], [1.093, 1.182, 12.908], [2.836, 3.386, 5.626], [2.194, 7.564, 6.814], [0.934, 8.316, 10.095], [7.838, 1.337, 8.404], [1.55, 3.209, 9.518], [9.174, 6.262, 9.961], [4.456, 1.588, 6.397], [8.923, 8.968, 9.643], [6.31, 4.171, 11.84], [7.401, 1.216, 14.214], [5.403, 5.406, 9.723], [3.3, 9.337, 10.308], [2.266, 10.473, 10.777], [4.619, 8.103, 12.042], [0.028, 6.51, 5.666], [6.376, 3.508, 18.818], [10.154, 7.907, 7.819], [1.38, 7.777, 11.592], [5.563, 3.87, 5.392], [4.366, 4.037, 7.691], [10.256, 5.326, 10.696], [4.326, 9.26, 6.446], [7.028, 4.199, 6.094], [8.747, 6.525, 8.412], [9.979, 0.062, 11.176], [3.38, 8.829, 8.81], [7.637, 2.713, 6.302], [5.766, 6.951, 11.767], [4.744, 9.43, 11.071], [1.472, 2.885, 6.363], [3.929, 5.231, 11.927], [8.228, 8.837, 12.257], [5.411, 5.42, 11.311], [0.607, 7.782, 6.496], [3.128, 3.811, 11.878], [0.201, 0.11, 6.617], [8.552, 9.75, 11.023], [5.849, 2.102, 10.246], [6.505, 1.614, 12.854], [4.241, 2.686, 12.398], [4.471, 8.3, 13.575], [1.792, 2.91, 7.954], [9.182, 0.542, 6.305], [5.805, 2.59, 11.804], [6.512, 0.874, 9.366], [9.522, 5.233, 7.715], [7.223, 0.043, 10.537], [0.803, 2.033, 10.318], [10.381, 8.952, 9.051], [7.81, 1.194, 6.802], [5.103, 0.162, 6.838], [3.623, 8.076, 7.385], [0.68, 4.566, 9.633], [7.029, 10.213, 14.761], [5.194, 0.178, 8.446], [0.514, 9.245, 5.782], [6.644, 5.122, 7.389], [0.252, 3.848, 5.89], [9.777, 5.136, 6.128], [0.9, 0.791, 11.352], [9.665, 4.427, 11.868], [8.309, 4.967, 5.406], [0.668, 1.337, 20.63], [5.941, 8.336, 22.642], [5.942, 5.617, 22.458], [2.444, 6.871, 24.04], [2.443, 5.618, 22.458], [10.33, 3.432, 14.632], [9.55, 6.032, 20.398], [5.939, 1.616, 24.031], [7.611, 9.88, 20.72], [4.189, 0.323, 24.396], [4.135, 9.827, 20.838], [7.69, 9.453, 22.928], [0.691, 4.208, 22.946], [2.438, 3.091, 22.649], [5.806, -0.044, 19.929], [7.688, 2.763, 24.466], [9.438, 1.616, 24.034], [9.441, 3.094, 22.653], [8.965, 4.383, 19.658], [1.823, 3.483, 17.168], [2.488, 10.19, 18.782], [7.69, 8.017, 24.462], [2.434, 0.367, 22.445], [9.445, 5.622, 22.464], [9.438, 0.369, 22.445], [2.443, 8.338, 22.642], [0.633, 9.255, 20.808], [0.689, 2.762, 24.467], [5.939, 0.365, 22.444], [4.02, 4.381, 20.825], [4.191, 4.206, 22.938], [2.684, 0.835, 20.334], [1.238, 6.174, 14.447], [9.49, 0.056, 20.318], [4.192, 8.019, 24.461], [2.451, 5.586, 20.34], [4.514, 3.486, 19.019], [10.378, 6.5, 16.048], [4.505, 1.653, 19.925], [0.746, 6.675, 19.606], [5.942, 6.869, 24.041], [1.125, 5.261, 16.933], [6.299, 0.681, 18.051], [3.913, 3.149, 17.026], [7.688, 0.321, 24.401], [4.194, 5.574, 24.413], [4.296, 10.368, 15.748], [10.465, 2.934, 17.71], [0.765, 4.484, 20.869], [4.192, 9.454, 22.924], [6.37, 7.856, 16.122], [5.898, 6.109, 18.269], [7.692, 5.574, 24.418], [3.13, 7.505, 19.81], [9.442, 8.34, 22.65], [2.173, 2.89, 19.139], [10.498, 2.955, 19.665], [5.941, 3.09, 22.646], [0.699, 5.575, 24.421], [2.438, 1.616, 24.033], [8.846, 1.714, 19.522], [6.046, 9.806, 16.596], [7.459, 7.268, 17.889], [8.352, 7.349, 19.668], [0.693, 9.456, 22.926], [0.686, 0.321, 24.401], [9.444, 6.873, 24.046], [1.348, 8.603, 19.041], [7.691, 4.208, 22.943], [0.731, 8.154, 17.036], [4.189, 2.763, 24.462], [0.696, 8.019, 24.46], [9.81, 9.669, 16.64], [1.837, 2.227, 15.538], [3.073, 7.815, 11.198], [3.482, 7.596, 16.822], [7.932, 2.759, 17.529], [4.332, 7.132, 18.336], [9.442, 8.317, 15.311], [8.082, 9.253, 17.357], [10.271, 9.893, 18.521], [1.291, 8.642, 12.873], [9.428, 0.996, 16.186], [0.175, 4.879, 13.524], [2.549, 8.649, 14.971], [3.405, 5.318, 18.548], [4.244, 2.01, 15.134], [5.527, 8.756, 18.585], [8.944, 1.314, 13.729], [6.774, 2.21, 15.348], [9.218, 5.869, 14.261], [0.841, 10.263, 15.317], [10.699, 1.466, 14.64], [8.707, 6.044, 17.033], [7.557, 7.736, 14.087], [1.841, 3.92, 12.775]]}, "run_times": ["melt and quench of 2 cells with the learned potential PET-MAD, 64 runs (168 atoms): 2,310 to 6,753 s each on 4 vCPUs (AMD EPYC, Intel Xeon).", "r²SCAN relaxation, 128 runs (168 atoms): 128 to 709 s each on 16 vCPUs (AMD EPYC, Intel Xeon).", "HSE06 single point, 4 runs (168 atoms): 451 to 754 s each on 16 vCPUs (AMD EPYC)."]}